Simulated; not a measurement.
{"series": "Knocking Br, kicked with any ligands of its own, off bare Ge(100), with buckled dimers (p(2×2)), along the normal, after a modification (2 in the cell, or 1.6 per nm²)", "what_changes": "the modifier, and with it the site", "about": "These values are gathered from the members' own records, and the series may have further members that aren't given here. A pair of members is compared in the methods that have both. The methods disagree on it if two put it in opposite orders, each by more than any stated margin, and it's otherwise too close to tell if one is within that margin. Signs are counted likewise. A percentage is null where the mean size is within the margin. Agreement between methods doesn't show that they're right.", "quantities": [{"quantity": "the least kick that takes it off, in eV", "methods_and_checks": ["Molecular dynamics in r²SCAN in VASP, on few k-points, with each threshold found to within 3%. Where surfaces are compared, each has one site, chosen for its few bonds to the host, and beside a foreign atom if any is. It needn't be the easiest site. A group's atoms all get the same velocity, and the threshold for a recoil of just one of them could be quite different. A sample was searched again in other functionals. Three thresholds in r²SCAN were checked against electron-beam damage. A threshold's largest part is the energy to free an atom, which was checked by 24 elements' cohesive energies, without zero-point or spin–orbit terms. In r²SCAN those are a mean of 0.36 eV (6%) off, and the differences between elements 0.51 eV (25%), of which 94% have the right sign. The three thresholds meet the marks that were set beforehand, but those differences miss theirs, of 20%, so a comparison between elemental solids is rough."], "members": [{"member": "added Br: Br from atom 73, with 1 bond to Ge", "r²SCAN": 3.77}, {"member": "added HBr: Br from atom 73, with 1 bond to Ge", "r²SCAN": 3.78}]}, {"quantity": "the frozen removal energy, in eV", "methods_and_checks": ["In VASP, on few k-points. The energy to take the kicked atoms far away with every atom frozen, theirs and the slab's, as single points on the r²SCAN structure. The slab and the free atoms are each neutral, and each the lowest that a few starting spins led to. The other methods start from r²SCAN's electronic states, and only rVV10 has long-range dispersion. Nothing relaxes, so it's more than a desorption energy. It can't be measured."], "members": [{"member": "added Br: Br from atom 73, with 1 bond to Ge", "r²SCAN": 3.29, "r²SCAN+rVV10": 3.41, "PBEsol": 3.45, "RPBE": 2.94, "HSE06": 3.23}, {"member": "added HBr: Br from atom 73, with 1 bond to Ge", "r²SCAN": 3.29, "r²SCAN+rVV10": 3.4, "PBEsol": 3.46, "RPBE": 2.95, "HSE06": 3.23}], "agreement": {"margin": 0.1, "all methods": {"on_each_member's_sign": {"agree": 2, "disagree": 0}, "on_each_pair's_order": {"agree": 0, "disagree": 0, "too_close_to_tell": 1}}, "r²SCAN+rVV10 against r²SCAN": {"on_each_member's_sign": {"agree": 2, "disagree": 0}, "on_each_pair's_order": {"agree": 0, "disagree": 0, "too_close_to_tell": 1}, "mean_difference": 0.115, "mean_absolute_difference_as_percent_of_the_mean_size": 3.5, "mean_absolute_difference_in_changes_between_members_as_percent_of_their_mean_size": null}, "PBEsol against r²SCAN": {"on_each_member's_sign": {"agree": 2, "disagree": 0}, "on_each_pair's_order": {"agree": 0, "disagree": 0, "too_close_to_tell": 1}, "mean_difference": 0.165, "mean_absolute_difference_as_percent_of_the_mean_size": 5.0, "mean_absolute_difference_in_changes_between_members_as_percent_of_their_mean_size": null}, "RPBE against r²SCAN": {"on_each_member's_sign": {"agree": 2, "disagree": 0}, "on_each_pair's_order": {"agree": 0, "disagree": 0, "too_close_to_tell": 1}, "mean_difference": -0.345, "mean_absolute_difference_as_percent_of_the_mean_size": 10.5, "mean_absolute_difference_in_changes_between_members_as_percent_of_their_mean_size": null}, "HSE06 against r²SCAN": {"on_each_member's_sign": {"agree": 2, "disagree": 0}, "on_each_pair's_order": {"agree": 0, "disagree": 0, "too_close_to_tell": 1}, "mean_difference": -0.06, "mean_absolute_difference_as_percent_of_the_mean_size": 1.8, "mean_absolute_difference_in_changes_between_members_as_percent_of_their_mean_size": null}}}]}